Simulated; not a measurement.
{"formula": "Sr2CaGa4", "space_group": "Immm", "property": "Bader charges", "method": {"name": "r²SCAN, with Bader's analysis of the density", "program": "our DFT code", "known_error": "In our tests on over 100 crystals, our DFT code's and VASP's mean charges of an element differed by 0.01 e in the median, and by about 0.3 e at most, in perchlorates, where our DFT code's match a calculation with all the electrons."}, "notes": ["Sites are numbered by element in the order of the structure's list, and are given only where an element's atoms differ by 0.05 e or more.", "A Bader charge is not an oxidation state: in a salt it's usually smaller, and in an alloy it also counts how the atoms share the space.", "Our own script averages the atoms' charges, and gives any maximum of the density on a bond between two like atoms of a non-metal or metalloid to those atoms.", "Electrons between the atoms, as in an electride, count as an atom's unless the density has a maximum there."], "values": {"mean_charges_e": {"Sr": 1.29, "Ca": 1.41, "Ga": -1.0}, "charges_of_unlike_sites_e": {"Ga1": -1.26, "Ga2": -0.74}, "mean_basin_volumes_Å3": {"Sr": 23.1, "Ca": 15.9, "Ga": 32.8}}, "structure": {"cell": {"a": 4.323, "b": 4.601, "c": 19.443}, "sites": [["Sr", "4i", 0, 0, 0.1815], ["Ca", "2b", 0, 0.5, 0.5], ["Ga", "4i", 0, 0, 0.37], ["Ga", "4j", 0.5, 0, 0.4372]], "relaxed_in": "r²SCAN", "starting_structure": "a calculated one from the Alexandria database"}, "ground_state": {"method": "r²SCAN", "program": "our DFT code", "energy_above_hull_meV_per_atom": 34, "magnetic_order": "none"}, "run_times": {"this_property": ["Our DFT code, r²SCAN single point with Bader charges (7 atoms, 512 k-points): 32 s on 4 vCPUs (AMD EPYC)."]}}